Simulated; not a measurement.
{"formula": "C23H16", "space_group": "P2_1", "property": "relaxed structure and formation energy", "method": {"name": "r²SCAN+rVV10", "program": "dft", "known_error": "On molecular and organic crystals with hydrogen in our tests, none with a Hubbard U, it put 14 formation energies 0.1 eV per atom below their measured enthalpies, and made volumes 5% too small, on average. Its competing phases and elements may have used any of our builds. Put on one zero, their energies agreed within 0.13 meV per atom in nine of ten, but about one magnetic run in fifty ended in another state."}, "notes": ["The hull is built from a list of measured and predicted phases of these elements, in the same method. Most of those were relaxed by a learned potential and then loosely by DFT, which in a few left the potential's cell as it was.", "The formation energy leaves out zero-point energy, which matters with so much hydrogen.", "The cohesive energy is relative to free atoms, and not to free molecules.", "An organic compound can lie far above the hull and still keep, since its bonds change only over high barriers.", "The groups are judged by their atoms' distances, and leave out bonds to metals.", "A label such as C1 counts that element's sites, in the structure's order.", "The formation energy is relative to graphite and H₂ molecules.", "Our list of phases has no other structure of this formula, so none was compared.", "In a crystal of molecules, the gap in r²SCAN+rVV10 was typically 35 to 45% narrower than by G₀W₀ in our tests."], "values": {"formation_energy_eV_per_atom": 0.016, "energy_above_hull_meV_per_atom": 148, "cohesive_energy_eV_per_atom": 5.49, "band_gap_eV": 2.72, "gap_is_direct": true, "least_direct_gap_eV": 2.72, "density_g_per_cm3": 1.35, "volume_Å3_per_atom": 9.23, "magnetic_order": "none", "covalent_groups_of_non_metals_per_formula_unit": {"C23H16": 1}, "dimensions_of_bonding": 0, "is_polar": true, "nearest_neighbours_Å": {"C–H": 1.08, "C–C": 1.37}, "neighbours": {"C1, C2, C3, C5, C6, C9, C14, C15, C16, C17, C18, C20, C21, C22 and C23": "1 H at 1.08 to 1.09 Å and 2 C at 1.37 to 1.42 Å (C–C–C 118 to 121°)", "C4, C7, C8, C10, C11, C13 and C19": "3 C at 1.38 to 1.52 Å", "C12": "1 H at 1.10 Å and 3 C (1 at 1.51 and 2 at 1.52 Å)", "H1, H2, H3, H4, H5, H6, H7, H8, H9, H10, H11, H12, H13, H14, H15 and H16": "1 C at 1.08 to 1.10 Å"}, "lowest_mixture_of_other_formulas": [{"formula": "CH4", "space_group": "I-43m", "share_of_atoms": 0.513, "formation_energy_eV_per_atom": -0.258, "structure_is_from": "the Materials Project"}, {"formula": "C", "share_of_atoms": 0.487}], "energy_above_that_mixture_meV_per_atom": 148}, "measured": ["Measured at 100 K: a = 10.430 Å, b = 6.030 Å, c = 12.714 Å and β = 108.92° (Pati et al., Journal of the American Chemical Society, 2015; COD 4123262). The relaxed volume is 4.8% smaller. In the measured cell, the relaxed fractional coordinates put every atom but H within 0.14 Å of its measured place, and every H within 0.30 Å. A measured place of H is often rough, above all where it was found with X-rays, which hardly see H and put it too near the atom that it is bonded to.", "Measured: volume 9.70 Å³/atom (100 K, diffraction)."], "structure": {"cell": {"a": 10.239, "b": 5.872, "c": 12.581, "beta": 107.81}, "sites": [["C", "2a", 0.002, -0.0172, 0.259], ["C", "2a", 0.0049, 0.2746, 0.3957], ["C", "2a", 0.0435, 0.5672, 0.6552], ["C", "2a", 0.0946, 0.1124, 0.2237], ["C", "2a", 0.1015, 0.4012, 0.3625], ["C", "2a", 0.109, 0.9145, 0.044], ["C", "2a", 0.1432, 0.0837, 0.1272], ["C", "2a", 0.1453, 0.3197, 0.2759], ["C", "2a", 0.1587, 0.9333, 0.9547], ["C", "2a", 0.2236, 0.2696, 0.1199], ["C", "2a", 0.2416, 0.12, 0.9444], ["C", "2a", 0.238, 0.4305, 0.2166], ["C", "2a", 0.2744, 0.2948, 0.0282], ["C", "2a", 0.2902, 0.1408, 0.8512], ["C", "2a", 0.3502, 0.0301, 0.5634], ["C", "2a", 0.3529, 0.4836, 0.0138], ["C", "2a", 0.3657, 0.3272, 0.8395], ["C", "2a", 0.3848, 0.8295, 0.6245], ["C", "2a", 0.3836, 0.466, 0.2921], ["C", "2a", 0.3968, 0.5, 0.9211], ["C", "2a", 0.4189, 0.6671, 0.3532], ["C", "2a", 0.449, 0.1986, 0.5744], ["C", "2a", 0.4831, 0.2973, 0.3041], ["H", "2a", 0.0334, 0.8395, 0.5388], ["H", "2a", 0.0387, 0.3244, 0.7822], ["H", "2a", 0.0426, 0.7739, 0.0492], ["H", "2a", 0.1191, 0.4713, 0.6293], ["H", "2a", 0.135, 0.8051, 0.8896], ["H", "2a", 0.1384, 0.5631, 0.4022], ["H", "2a", 0.1965, 0.5984, 0.1857], ["H", "2a", 0.2473, 0.0553, 0.5072], ["H", "2a", 0.2656, 0.0075, 0.7883], ["H", "2a", 0.3087, 0.6969, 0.6168], ["H", "2a", 0.3427, 0.8004, 0.3443], ["H", "2a", 0.3779, 0.6168, 0.0763], ["H", "2a", 0.4017, 0.34, 0.7671], ["H", "2a", 0.4238, 0.3552, 0.5267], ["H", "2a", 0.4555, 0.6477, 0.9111], ["H", "2a", 0.4564, 0.1402, 0.2571]], "relaxed_in": "r²SCAN+rVV10", "before_relaxation": {"source": "a measured one from the Crystallography Open Database", "space_group": "P2_1", "cell": {"a": 10.43, "b": 6.03, "c": 12.714, "beta": 108.92}, "sites": [["C", "2a", 0.0063, 0, 0.2555], ["C", "2a", 0.0139, 0.2842, 0.3922], ["C", "2a", 0.0351, 0.5835, 0.6589], ["C", "2a", 0.0974, 0.1233, 0.2205], ["C", "2a", 0.1093, 0.4075, 0.3581], ["C", "2a", 0.111, 0.9246, 0.0426], ["C", "2a", 0.1456, 0.0929, 0.1244], ["C", "2a", 0.1489, 0.3243, 0.272], ["C", "2a", 0.1597, 0.9408, 0.9546], ["C", "2a", 0.225, 0.2708, 0.118], ["C", "2a", 0.2414, 0.1218, 0.944], ["C", "2a", 0.2409, 0.4322, 0.2137], ["C", "2a", 0.2751, 0.2945, 0.0271], ["C", "2a", 0.2891, 0.143, 0.8518], ["C", "2a", 0.3502, 0.0245, 0.5609], ["C", "2a", 0.3531, 0.4774, 0.0126], ["C", "2a", 0.3627, 0.324, 0.8406], ["C", "2a", 0.3846, 0.8286, 0.6218], ["C", "2a", 0.3863, 0.465, 0.2906], ["C", "2a", 0.3947, 0.4922, 0.9211], ["C", "2a", 0.4224, 0.6619, 0.351], ["C", "2a", 0.4464, 0.1901, 0.5744], ["C", "2a", 0.4842, 0.2996, 0.3043], ["H", "2a", 0.0165, 0.8389, 0.5499], ["H", "2a", 0.0269, 0.3618, 0.7783], ["H", "2a", 0.0554, 0.8034, 0.0482], ["H", "2a", 0.0983, 0.5017, 0.6347], ["H", "2a", 0.1381, 0.8278, 0.8996], ["H", "2a", 0.1449, 0.5433, 0.3934], ["H", "2a", 0.2021, 0.5792, 0.1829], ["H", "2a", 0.2612, 0.0445, 0.5104], ["H", "2a", 0.2695, 0.0296, 0.7969], ["H", "2a", 0.3189, 0.7148, 0.613], ["H", "2a", 0.3575, 0.7771, 0.3414], ["H", "2a", 0.377, 0.5913, 0.0672], ["H", "2a", 0.3924, 0.3358, 0.7776], ["H", "2a", 0.4231, 0.3235, 0.5329], ["H", "2a", 0.4456, 0.6172, 0.9121], ["H", "2a", 0.4613, 0.1658, 0.263]]}}, "notes_on_the_results": {"notes": ["DFT reaches this structure both by itself and after a learned potential has taken the relaxation's first steps. No distortion of lower symmetry was looked for, except any that an order of spins or orbitals brings, so the crystal may be unstable against one.", "The strongest bonds, judged by their lengths, form separate C₂₃H₁₆ groups, and the shortest contact between those is H–H at 2.20 Å. Between atoms other than H it is C–C at 3.25 Å.", "No moments survive from a start with parallel spins.", "The band gap is direct, at the zone-boundary point k = (0, 0, 0.5). The valence bands are as high at Γ, to within 0.01 eV. Here k is in the reciprocal axes of the conventional cell."]}, "run_times": {"relaxation_and_ground_state": ["The learned potential PET-MAD, first guess at the structure, which DFT may not use (78 atoms): 67 s on 4 vCPUs (AMD EPYC).", "r²SCAN+rVV10 single point, 2 runs (78 atoms, 12 k-points, spin-polarised): 13 to 15 s each on 16 vCPUs (AMD EPYC).", "r²SCAN+rVV10 relaxation, 3 runs (78 atoms): from 45 s (12 k-points, 11 steps) to 57 s (60 k-points, 2 steps) on 16 vCPUs (Intel Xeon), summing to 2.6 min.", "r²SCAN+rVV10 single point with band energies, 3 runs (78 atoms, 18 k-points): from 30 s (bands at 20 k-points) to 2.1 min (bands at 48 k-points) on 16 vCPUs, summing to 3.1 min.", "Together these used 1.7 vCPU-hours."]}}